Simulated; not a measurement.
{"formula": "Mg4IrPt2", "space_group": "R-3m", "property": "optical response and colour of a metal", "method": {"name": "r²SCAN", "program": "dft", "known_error": "In our tests on 21 metals, its reflectance near 633 nm missed the measured one by 4 percentage points in the median, but by 19 to 28 in copper, TiN and AuAl₂, and in an earlier test by 38 in VN."}, "notes": ["The spectrum is that of independent particles, without local fields or spin–orbit coupling. The free electrons' damping isn't calculated, but taken as 0.1 eV. The transitions between bands are smeared by 0.1 eV, and their lifetimes, which would smooth peaks and dips, are left out.", "A reflectance is a flat surface's at normal incidence, and the colour is that of its mirror reflection in daylight. They and ε are means over polarisations. The film is free-standing and has that mean ε, and the sunlight is AM1.5G. The sphere is far smaller than the wavelength, and a value for a range is a mean over photon energy.", "The lowest plasmon is taken as the first energy at which ε₁ rises through zero with an ε₂ under 2, or under 5 if that zero is sharp. The strongest peak of energy loss can lie far higher. Over 8 eV ε₁ often grazes zero, so the plasmon can be many eV wide, and another zero could have counted. Its energy hasn't been tested against measurement."], "values": {"unscreened_plasma_energy_of_free_electrons_eV": 4.34, "least_unscreened_plasma_energy_over_polarisations_eV": 4.26, "polarisation_of_plasmon_and_onset": "none, as they are those of the mean ε", "lowest_plasmon_eV": 15.1, "interband_onset_eV": null, "reflectance_percent": {"450 nm": 57, "550 nm": 63, "633 nm": 67, "650 nm": 67}, "permittivity_at_633_nm": {"ε1": -11, "ε2": 18}, "interband_ε2": {"0.5 eV": 66, "0.75 eV": 55, "1 eV": 46, "1.25 eV": 33, "1.5 eV": 28, "2 eV": 17, "3 eV": 8.4, "5 eV": 4.5}, "plasmonic_quality_−ε1/ε2_at_633_nm": 0.62, "colour_CIELAB": {"L*": 84, "a*": 1, "b*": 6, "C*": 6}, "sunlight_absorbed_by_an_opaque_piece_percent": 35, "daylight_through_a_10_nm_film_percent": 28, "width_of_hyperbolic_range_eV": 0.0, "absorption_of_a_small_sphere_in_water_um2_per_um3": {"400 to 700 nm": 22, "700 to 1350 nm": 4.3}, "mean_interband_ε2_from_800_to_2500_nm": 44}, "structure": {"cell": {"a": 4.452, "c": 20.964}, "sites": [["Mg", "6c", 0, 0, 0.1279], ["Mg", "6c", 0, 0, 0.3817], ["Ir", "3a", 0, 0, 0], ["Pt", "6c", 0, 0, 0.2546]], "relaxed_in": "r²SCAN", "starting_structure": "a calculated one from the Alexandria database"}, "ground_state": {"method": "r²SCAN", "program": "dft", "energy_above_hull_meV_per_atom": 80, "magnetic_order": "none"}, "notes_on_the_results": {"notes": ["The free electrons' plasma energy is 4.34 eV (4.4 across c and 4.3 along c). The mean ε₁ first rises through zero at 7.09 eV, but with an ε₂ of 2.4 that is too damped to count as a plasmon. With such a loss a zero counts only if its width is under a fifth of its energy, and this one's width is 2.79 eV. The lowest zero that is sharp, or has little loss, is the plasmon at 15.10 eV.", "Up to 8 eV, the mean ε₂ of the transitions between bands has a local peak of 66 at 0.5 eV. It is already over 1 at 0.3 eV, the lowest energy that is looked at, so no onset is given. A clear window, in which it stays under 1 just above the plasmon, is looked for only where the plasmon lies under 5 eV.", "The absorption of a small sphere of it in water has no strong, clear peak between 0.5 and 5 eV, but rises to 103 μm² per μm³ by 5 eV. The sphere's plasmon needs ε₁ near −3.5 and a small ε₂."]}, "run_times": {"this_property": ["r²SCAN single point with independent-particle optics (7 atoms, 500 k-points, 99 bands, k·p interpolation between the k-points): 49 s on 4 vCPUs (AMD EPYC)."]}}